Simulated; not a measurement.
{"formula": "YPtSn2", "space_group": "Cmcm", "property": "Bader charges", "method": {"name": "r²SCAN, with Bader's analysis of the density", "program": "our DFT code", "known_error": "In our tests on over 100 crystals, our DFT code's and VASP's mean charges of an element differed by 0.01 e in the median, and by about 0.3 e at most, in perchlorates, where our DFT code's match a calculation with all the electrons."}, "notes": ["Sites are numbered by element in the order of the structure's list, and are given only where an element's atoms differ by 0.05 e or more.", "A Bader charge is not an oxidation state: in a salt it's usually smaller, and in an alloy it also counts how the atoms share the space.", "Our own script averages the atoms' charges, and gives any maximum of the density on a bond between two like atoms of a non-metal or metalloid to those atoms.", "Electrons between the atoms, as in an electride, count as an atom's unless the density has a maximum there.", "The values leave out spin–orbit coupling.", "The remaining notes are on the crystal's structure and ground state.", "r²SCAN puts grey tin, the reference for Sn, about 0.1 eV per atom too far below white tin, the metal (against the real difference in Mehl et al., arXiv:2010.07168). So a metal's formation energy can be about 0.1 eV too high for each Sn atom, as our fit to measured intermetallics also finds, with a wide scatter. That changes its energy above the hull only where elemental Sn is a competing phase."], "caution": "The crystal's structure or ground state is in some doubt; see the notes after the results.", "values": {"mean_charges_e": {"Y": 1.73, "Pt": -1.63, "Sn": -0.05}, "charges_of_unlike_sites_e": {"Sn1": -0.6, "Sn2": 0.49}, "mean_basin_volumes_Å3": {"Y": 17.8, "Pt": 27.1, "Sn": 24.9}}, "structure": {"cell": {"a": 4.246, "b": 19.618, "c": 4.546}, "sites": [["Y", "4c", 0, 0.1054, 0.25], ["Pt", "4c", 0, 0.3299, 0.25], ["Sn", "4c", 0, 0.4605, 0.25], ["Sn", "4c", 0, 0.7458, 0.25]], "relaxed_in": "r²SCAN", "starting_structure": "a guess, made by putting other elements into a structure that a learned potential had relaxed, and scaling its cell"}, "ground_state": {"method": "r²SCAN", "program": "our DFT code", "energy_above_hull_meV_per_atom": 148, "magnetic_order": "none"}, "notes_on_the_results": {"notes": ["The remaining notes are on the crystal's structure and ground state.", "Another structure of this formula, one built by analogy with a form of YPtGe₂, in space group Immm, lies 70 meV per atom below the crystal."]}, "run_times": {"this_property": ["Our DFT code, r²SCAN single point with Bader charges (8 atoms, 560 k-points): 33 s on 4 vCPUs (Intel Xeon)."]}}